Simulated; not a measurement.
{"formula": "Sr2Ge3O8", "space_group": "C2/m", "property": "phonon spectrum", "method": {"name": "harmonic phonons by finite displacements in r²SCAN", "program": "The DFT code for the forces and phonopy 4.13 for the dynamical matrices, with our own scripts for the force constants, their interpolation and the sums", "known_error": "In our tests of r²SCAN on insulators without moments, the highest optical frequency at Γ, without any longitudinal shift, was typically 1.3% from the measured one (91 crystals) and the entropy at 298 K 1.2% (62), with nine in ten within about 6 and 4%, but one soft polar mode was 30% too low. Those tests had phonopy's usual interpolation, and not this one, which hasn't been tested against measurement. It's least sure for the softest sound waves, which it can make too stiff or too soft, and so for the displacements, above all in layers, chains or molecules."}, "notes": ["The force constants are from frozen waves at 9 distinct wavevectors, on a superlattice that is at least 11 Å across.", "The LO–TO splitting is from Born charges and ε∞ found by perturbation theory with r²SCAN.", "The optical frequencies at Γ are without the shift of the longitudinal modes.", "The sums over the modes are given whether or not the crystal survives to each temperature, and leave out anharmonicity and thermal expansion.", "An instability between the calculated wavevectors could be missed, as could a weak one to a uniform strain.", "The Debye temperature is that of a Debye spectrum with the same mean frequency, and can lie far from the usual one, which rests on the sound waves.", "Wavevectors q are in the reciprocal axes of the conventional cell.", "The remaining notes are on the crystal's structure and ground state.", "The gap in r²SCAN is typically 20 to 30% too narrow, by our tests."], "caution": "Some of these results are doubtful; see the notes after them.", "values": {"has_imaginary_modes": false, "highest_frequency_cm-1": 737, "optical_frequencies_at_gamma_cm-1": [59, 126, 138, 148, 151, 158, 182, 191, 200, 213, 277, 288, 322, 328, 331, 342, 362, 363, 381, 387, 413, 439, 442, 491, 541, 543, 552, 584, 592, 608, 611, 614, 616, 693, 706, 711], "highest_longitudinal_frequency_at_gamma_cm-1": 737, "frequencies_at_zone_boundary_cm-1": {"q = (1, 0, 0)": [44, 61, 77, 118, 123, 129, 153, 154, 159, 184, 190, 199, 212, 279, 281, 321, 322, 335, 342, 360, 365, 377, 384, 408, 438, 439, 496, 529, 541, 580, 594, 610, 614, 616, 616, 685, 696, 714, 730], "q = (1/2, 1/2, 0)": [76, 80, 96, 108, 138, 145, 149, 155, 166, 183, 190, 193, 220, 258, 261, 301, 330, 350, 354, 360, 365, 384, 402, 417, 472, 478, 530, 549, 562, 568, 570, 591, 601, 635, 639, 663, 692, 699, 712], "q = (1/2, 1/2, 1/2)": [79, 93, 101, 126, 135, 141, 146, 158, 178, 207, 209, 220, 221, 250, 267, 302, 318, 328, 334, 337, 345, 350, 421, 451, 459, 472, 492, 544, 562, 565, 580, 587, 627, 630, 638, 672, 681, 694, 722], "q = (0, 0, 1/2)": [79, 89, 115, 127, 127, 141, 144, 161, 162, 167, 184, 234, 243, 245, 258, 278, 304, 323, 333, 365, 372, 378, 410, 418, 454, 454, 475, 558, 572, 582, 585, 608, 609, 628, 653, 654, 683, 701, 722], "q = (1, 0, 1/2)": [88, 93, 98, 104, 104, 125, 142, 155, 164, 185, 190, 241, 245, 252, 259, 273, 296, 326, 333, 362, 370, 387, 415, 418, 453, 456, 496, 553, 569, 581, 581, 582, 609, 617, 629, 658, 687, 719, 722]}, "dispersion_cm-1": {"(ζ, 0, 0)": {"ζ = 0": [0, 0, 0, 59, 126, 138, 148, 151, 158, 182, 192, 213, 257, 277, 288, 322, 331, 332, 342, 362, 363, 381, 387, 414, 439, 442, 491, 541, 543, 552, 592, 608, 610, 614, 616, 690, 693, 711, 734], "ζ = 1/2*": [15, 49, 65, 95, 123, 138, 142, 148, 157, 176, 196, 207, 241, 279, 283, 321, 328, 333, 342, 361, 365, 377, 387, 410, 439, 439, 493, 534, 541, 568, 593, 610, 613, 615, 615, 688, 695, 712, 733], "ζ = 1": [44, 61, 77, 118, 123, 129, 153, 154, 159, 184, 190, 199, 212, 279, 281, 321, 322, 335, 342, 360, 365, 377, 384, 408, 438, 439, 496, 529, 541, 580, 594, 610, 614, 616, 616, 685, 696, 714, 730]}, "(0, ζ, 0)": {"ζ = 0": [0, 0, 0, 59, 128, 138, 148, 151, 158, 191, 200, 213, 223, 277, 288, 322, 328, 331, 342, 363, 381, 387, 413, 439, 442, 477, 541, 543, 552, 557, 584, 608, 611, 613, 616, 669, 693, 706, 711], "ζ = 1/2*": [66, 87, 106, 118, 119, 137, 156, 160, 161, 178, 190, 211, 213, 258, 261, 300, 331, 351, 354, 359, 365, 384, 402, 416, 472, 477, 538, 548, 551, 563, 584, 591, 601, 623, 651, 658, 692, 699, 712], "ζ = 1": [44, 61, 77, 118, 123, 129, 153, 154, 159, 184, 190, 199, 212, 279, 281, 321, 322, 335, 342, 360, 365, 377, 384, 408, 438, 439, 496, 529, 541, 580, 594, 610, 614, 616, 616, 685, 696, 714, 730]}, "(0, 0, ζ)": {"ζ = 0": [0, 0, 0, 59, 126, 138, 151, 157, 158, 182, 193, 202, 213, 277, 288, 322, 331, 342, 348, 362, 369, 387, 399, 439, 441, 442, 491, 541, 552, 568, 592, 600, 608, 614, 616, 693, 706, 711, 725], "ζ = 1/4": [42, 69, 91, 107, 117, 140, 145, 151, 169, 178, 193, 195, 222, 277, 280, 299, 308, 328, 351, 362, 378, 386, 393, 447, 447, 457, 458, 562, 563, 569, 590, 599, 603, 625, 627, 686, 697, 703, 723], "ζ = 1/2": [79, 89, 115, 127, 127, 141, 144, 161, 162, 167, 184, 234, 243, 245, 258, 278, 304, 323, 333, 365, 372, 378, 410, 418, 454, 454, 475, 558, 572, 582, 585, 608, 609, 628, 653, 654, 683, 701, 722]}}, "density_of_states": {"bin_width_cm-1": 40, "percent_of_modes": [0, 3, 6, 11, 7, 5, 5, 5, 9, 5, 4, 7, 2, 4, 8, 7, 3, 6, 2]}, "mean_frequency_cm-1": 374, "mean_frequency_by_element_cm-1": {"Sr": 155, "Ge": 271, "O": 468}, "debye_temperature_of_the_mean_frequency_K": 718, "widest_gap_cm-1": 0, "zero_point_energy_meV_per_atom": 69.6, "vibrational_free_energy_meV_per_atom": {"50 K": 69, "100 K": 68, "200 K": 59, "298 K": 44, "600 K": -40, "1000 K": -205}, "vibrational_entropy_J_per_K_mol_atoms": {"50 K": 1.2, "100 K": 4.5, "200 K": 12.0, "298 K": 18.6, "600 K": 33.4, "1000 K": 45.5}, "isochoric_heat_capacity_J_per_K_mol_atoms": {"50 K": 2.7, "100 K": 7.3, "200 K": 14.5, "298 K": 18.6, "600 K": 23.0, "1000 K": 24.2}, "isochoric_specific_heat_at_298_K_J_per_g_K": 0.465, "mean_on_site_force_constant_N_per_m": {"Sr": 149, "Ge": 419, "O": 235}, "rms_displacement_along_one_axis_at_298_K_Å": null, "rms_displacement_along_one_axis_at_0_K_Å": null, "rms_displacement_by_axis_at_298_K_Å": null}, "structure": {"cell": {"a": 11.768, "b": 5.973, "c": 4.969, "beta": 109.83}, "sites": [["Sr", "4i", 0.2778, 0, 0.8312], ["Ge", "2a", 0, 0, 0], ["Ge", "4h", 0, 0.2639, 0.5], ["O", "4i", 0.0936, 0, 0.3969], ["O", "4i", 0.3983, 0, 0.5256], ["O", "8j", 0.0904, 0.218, 0.8828]], "relaxed_in": "r²SCAN", "starting_structure": "a calculated one from the Alexandria database"}, "ground_state": {"method": "r²SCAN", "program": "dft", "energy_above_hull_meV_per_atom": 51, "magnetic_order": "none"}, "notes_on_the_results": {"notes": ["For the interpolation, each force constant, apart from the dipoles' part, which is summed by Ewald's method, is shared among its pair's periodic images, with weights that fall as the seventh power of their distance, and the shares are then adjusted to meet Born and Huang's conditions of rotational invariance and zero stress. That leaves the modes at the superlattice's own wavevectors as they were calculated.", "No mode is imaginary at the wavevectors that were calculated. Between them the interpolation dips to 10i cm⁻¹ in a few modes, which is probably its own error. Calculated directly at q = (1/3, 0, 0), where it gave 4i, the lowest mode is 9 cm⁻¹.", "The zone's boundary is listed only where a wave doubles the cell. The softest mode there has 48% of its kinetic energy on Ge, 34% on O and 18% on Sr. O moves furthest.", "The spectrum has no gap wider than 6 cm⁻¹.", "The displacements are unsettled and may be far off, and the sums at 50 to 200 K are less sure than the rest, since they rest on the longest waves, which the interpolation makes too soft.", "The dispersion's lines are in the reciprocal axes of the conventional cell, and run from Γ up to the wave that doubles the primitive cell. A point with * is interpolated, which is least sure for the lowest branches, and can make a real mode imaginary, or an imaginary one real. At ζ = 0 the longitudinal modes have their shift for that direction. Here the interpolation may well make the lowest modes too soft."]}, "run_times": {"this_property": ["r²SCAN single point, 107 runs: from 12 s (13 atoms, 64 k-points) to 45 s (26 atoms, 32 k-points) on 4 vCPUs (AMD EPYC), summing to 52 min.", "r²SCAN single point, 56 runs: from 13 s (52 atoms, 16 k-points) to 62 s (78 atoms, 18 k-points) on 16 vCPUs (AMD EPYC), summing to 23 min.", "r²SCAN DFPT permittivity and Born charges with their ground state (13 atoms, 60 k-points, further k-points of its own for the field's response): 11 s on 16 vCPUs (AMD EPYC).", "phonopy, phonon spectrum and thermal properties from given force constants (13 atoms): 26 s on 4 vCPUs (Intel Xeon).", "phonopy, phonon spectrum and thermal properties from given force constants (13 atoms): 62 s on 1 vCPU (Intel Xeon).", "phonopy, phonon density of states from given force constants (13 atoms): 25 s on 1 vCPU (Intel Xeon).", "phonopy, phonon dispersion from given force constants (13 atoms): 1 s on 1 vCPU (Intel Xeon).", "Together these used 9.8 vCPU-hours."]}}